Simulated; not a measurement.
{"formula": "Ba4RhSbO8", "space_group": "Cmmm", "property": "lattice thermal conductivity", "of": {"temperature_K": 600}, "method": {"name": "the phonons' Boltzmann equation with three-phonon, four-phonon and isotope scattering, and wave-like tunnelling between branches, on forces from r²SCAN", "program": "The DFT code, phono3py 4.13 and FourPhonon 1.3, with our own scripts for the force constants", "known_error": "In our test of r²SCAN near 300 K on 7 crystals with such strongly damped phonons, it was typically a factor of 1.4 from the measured value, and mostly too low."}, "notes": ["The crystal is taken as perfectly ordered, and any mixing of its elements on one kind of site, as in a solid solution, would usually lower the conductivity, and greatly if their masses differ widely.", "The conductivity is a mean over directions, for the perfect lattice as it is at 0 K, whether or not that survives to this temperature.", "The force constants were fitted to the forces in 100 randomly displaced supercells, with Born charges found by perturbation theory with r²SCAN.", "The strongest bonds set the cubic forces' share, which says little of a loosely held atom.", "The carriers' medians are weighted by the heat that each mode carries, and that of the free path needn't be the product of the other two. These medians follow whichever modes still carry the heat, so more scattering can raise them.", "Branches are counted from the lowest at each wavevector.", "The phonons' mesh has 486 wavevectors, and a listed mode's share of the heat is that of all its equivalent wavevectors together. The modes nearest Γ also stand for the longer waves that the mesh misses, so their shares, and those of the lowest frequencies, depend on the mesh.", "Tunnelling between branches is in the conductivity, and is left out of the shares of the heat and of the medians.", "An element's sites are numbered in the order in which the structure lists them.", "Wavevectors q are in the reciprocal axes of the conventional cell. After ≡ comes the shortest equivalent one.", "The values leave out spin–orbit coupling."], "caution": "Some of these results are doubtful; see the notes after them.", "structure": {"cell": {"a": 5.76, "b": 13.321, "c": 5.76}, "sites": [["Ba", "4i", 0, 0.3535, 0], ["Ba", "4j", 0, 0.144, 0.5], ["Rh", "2a", 0, 0, 0], ["Sb", "2c", 0.5, 0, 0.5], ["O", "4i", 0, 0.158, 0], ["O", "4j", 0, 0.3509, 0.5], ["O", "8o", 0.2535, 0, 0.2576]], "relaxed_in": "r²SCAN", "starting_structure": "a guess, made by putting other elements into another crystal's structure, and relaxing or resizing it with learned potentials"}, "values": {"conductivity_W_per_m_K": 2.0, "conductivity_by_axis_W_per_m_K": {"a": 2.3, "b": 1.6, "c": 2.2}, "isotopically_pure_conductivity_W_per_m_K": 2.0, "conductivity_in_100_nm_grains_W_per_m_K": 1.7, "conductivity_by_axis_within_one_100_nm_grain_W_per_m_K": {"a": 2.0, "b": 1.3, "c": 1.9}, "frequency_below_which_heat_is_carried_in_100_nm_grains_cm-1": {"50%": 62, "90%": 349}, "percent_of_heat_by_the_lowest_three_branches_in_100_nm_grains": 64, "lattice_thermal_diffusivity_mm2_per_s": 0.81, "isochoric_heat_capacity_MJ_per_m3_K": 2.5, "heat_carriers": {"median_free_path_nm": 15, "median_speed_km_per_s": 2.6, "median_lifetime_ps": 5.2, "percent_of_heat_capacity_that_carries_half_the_heat": 0.67}, "frequency_below_which_heat_is_carried_cm-1": {"50%": 52, "90%": 303}, "percent_of_heat_by_frequency_cm-1": {"0 to 50": 42, "50 to 100": 33, "100 to 150": 6, "150 to 200": 5, "200 to 250": 3, "250 to 300": 0, "300 to 350": 2, "350 to 400": 2, "400 to 450": 1, "450 to 500": 0, "over 500": 5}, "percent_of_heat_by_branch": {"1": 24, "2": 21, "3": 26, "4": 2, "5": 1, "6": 1, "7 to 42": 25}, "modes_that_carry_the_most_heat": [{"branch": 3, "at": "q = (1/9, 1/3, 1/9)", "equivalent_wavevectors": 8, "frequency_cm-1": 62, "speed_km_per_s": 4.7, "lifetime_ps": 6.2, "percent_of_heat": 3.9}, {"branch": 3, "at": "q = (1/9, 0, 0)", "equivalent_wavevectors": 2, "frequency_cm-1": 35, "speed_km_per_s": 5.3, "lifetime_ps": 15, "percent_of_heat": 3.2}, {"branch": 3, "at": "q = (0, 0, 1/9)", "equivalent_wavevectors": 2, "frequency_cm-1": 35, "speed_km_per_s": 5.3, "lifetime_ps": 15, "percent_of_heat": 3.2}, {"branch": 3, "at": "q = (1/9, 1/3, 0)", "equivalent_wavevectors": 4, "frequency_cm-1": 52, "speed_km_per_s": 4.6, "lifetime_ps": 8.3, "percent_of_heat": 2.8}, {"branch": 3, "at": "q = (1/9, 0, 1/9)", "equivalent_wavevectors": 4, "frequency_cm-1": 51, "speed_km_per_s": 5.3, "lifetime_ps": 7.1, "percent_of_heat": 2.7}, {"branch": 3, "at": "q = (0, 1/3, 1/9)", "equivalent_wavevectors": 4, "frequency_cm-1": 52, "speed_km_per_s": 4.6, "lifetime_ps": 7.6, "percent_of_heat": 2.6}, {"branch": 3, "at": "q = (0, 1/3, 0)", "equivalent_wavevectors": 2, "frequency_cm-1": 44, "speed_km_per_s": 5.1, "lifetime_ps": 8.9, "percent_of_heat": 2.5}, {"branch": 1, "at": "q = (1/9, 0, 0)", "equivalent_wavevectors": 2, "frequency_cm-1": 16, "speed_km_per_s": 2.5, "lifetime_ps": 44, "percent_of_heat": 2.1}], "heat_capacity_weighted_anharmonic_linewidth_percent_of_frequency": 7.8, "cubic_forces_at_classical_thermal_displacements_percent_of_harmonic": 25, "four_phonon_percent_of_heat_carrying_phonons_scattering": 13, "tunnelling_percent_of_conductivity": 21}, "ground_state": {"method": "r²SCAN", "program": "dft", "energy_above_hull_meV_per_atom": 0, "magnetic_order": "none"}, "notes_on_the_results": {"notes": ["The conductivity would be 14% higher without four-phonon scattering, and 1% lower in the relaxation-time approximation.", "Our own correction for the longest sound waves, which phono3py's mesh samples poorly, gives 12% of the conductivity.", "The grains' walls are taken to scatter every phonon. The conductivity in grains includes 0.42 W/(m K) of tunnelling, which was calculated again with the walls' scattering added to the modes' widths. The values by axis within one grain include tunnelling.", "Tunnelling isn't calculated again for the mean values without four-phonon scattering and with one isotope of each element, but is held at 0.42 W/(m K).", "By the fitted force constants, the lowest optical mode at Γ is 81 cm⁻¹, moving the atoms mostly along c, with 95% of its kinetic energy on Ba (93% on Ba2); and the lowest mode of the waves that double the cell, at the zone-boundary point q = (1, 0, 0) ≡ (0, 1, 0), is 46 cm⁻¹, moving the atoms mostly along c, with 54% of its kinetic energy on Ba (28% on Ba1 and 26% on Ba2), 16% on Sb, 16% on O and 14% on Rh. A mode can be low because its atoms are heavy, so these shares needn't show which atom is held most loosely.", "At 600 K its phonons are strongly damped. Heat then also shifts their frequencies, which is left out, and can change the value by a third or more.", "A separate calculation of its harmonic spectrum, by frozen waves, found no imaginary mode at its own wavevectors.", "The remaining notes are on the crystal's structure and ground state.", "In our tests on compounds of Rh, Ir, Pd, Pt or Au with oxygen or a halogen, so narrow a gap in r²SCAN was typically 45 to 65% narrower than HSE06's, which may itself be too wide."]}, "run_times": {"this_property": ["Drawing of randomly displaced supercells: 2 s on 4 vCPUs (AMD EPYC).", "r²SCAN single point, 96 runs: from 7 s (42 atoms, 12 k-points) to 33 s (70 atoms, 18 k-points) on 16 vCPUs (AMD EPYC), summing to 24 min.", "r²SCAN single point, 8 runs (42 atoms): from 17 s to 24 s (both of those: 9 k-points) on 4 vCPUs (AMD EPYC), summing to 2.9 min.", "r²SCAN DFPT permittivity and Born charges with their ground state (14 atoms, 200 k-points, further k-points of its own for the field's response): 73 s on 16 vCPUs (AMD EPYC).", "phono3py and FourPhonon, phonon Boltzmann transport with three-phonon scattering and randomly sampled four-phonon processes, after a fit of force constants to given forces (14 atoms, 486 three-phonon q-points): 4.1 min on 16 vCPUs (Intel Xeon).", "Together these used 8.1 vCPU-hours."]}}